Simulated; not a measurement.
{"formula": "YSbF8", "space_group": "P2_1/m", "property": "band gap", "method": {"name": "HSE06, without phonons or spin–orbit coupling, but for the values that name the coupling", "program": "dft"}, "notes": ["The change that spin–orbit coupling makes to the gap is from HSE06 made self-consistent with it."], "values": {"band_gap_eV": 6.17, "gap_type": "direct", "valence_top_at": "Γ", "conduction_bottom_at": "Γ", "least_direct_gap_eV": 6.17, "band_gap_with_spin_orbit_eV": 6.18, "least_direct_gap_with_spin_orbit_eV": 6.18}, "structure": {"cell": {"a": 6.247, "b": 6.484, "c": 6.937, "beta": 105.78}, "sites": [["Y", "2e", 0.0824, 0.25, 0.4239], ["Sb", "2e", 0.698, 0.25, 0.8095], ["F", "2e", 0.459, 0.25, 0.9197], ["F", "2e", 0.4968, 0.25, 0.5494], ["F", "2e", 0.887, 0.25, 0.0783], ["F", "2e", 0.9689, 0.25, 0.733], ["F", "4f", 0.1949, 0.5294, 0.5999], ["F", "4f", 0.2749, 0.0414, 0.2087]], "relaxed_in": "r²SCAN", "starting_structure": "a guess, made by putting other elements into another crystal's structure, and relaxing or resizing it with learned potentials"}, "ground_state": {"method": "r²SCAN", "program": "dft", "energy_above_hull_meV_per_atom": 0, "band_gap_eV": 4.77, "band_gap_with_spin_orbit_eV": 4.78, "magnetic_order": "none"}, "notes_on_the_results": {"on_the_method": {"known_error": "In our tests on 19 halides to which it gave over 6 eV, HSE06 was 2 eV narrower than the measured gap on average."}}, "run_times": {"this_property": ["HSE06 single point with band energies (20 atoms, 3×3×3 k-mesh, bands at 7 k-points): 23 s on 16 vCPUs (AMD EPYC).", "HSE06 single point (20 atoms, 20 k-points): 11 s on 16 vCPUs (AMD EPYC).", "HSE06+SOC single point (20 atoms, 20 k-points): 1.7 min on 16 vCPUs (AMD EPYC).", "Together these used 36 vCPU-minutes."]}}